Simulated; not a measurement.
{"formula": "Ta2MoO6", "space_group": "C2/m", "property": "surface energy and band edges", "of": {"face": "(1 1 0)", "termination": "O, with O at 0.37 Å and Ta at 0.71 Å beneath it as cut"}, "method": {"name": "r²SCAN on a slab, with HSE06 for the band edges that are marked so", "program": "dft", "known_error": "Magnets with a gap are untested, and on ten faces of other crystals ionisation energies were on average 0.8 eV too low in r²SCAN and 0.4 eV off in HSE06, and up to 1.7 and 1.1 too low."}, "notes": ["The slab was started in the crystal's magnetic order, and no other was tried at the face.", "The moments are sizes, for each element's outermost atoms, however deep those lie. Each is within a sphere whose radius is about 0.4 of its atom's shortest bond, so a change in that bond at the face changes the value by that alone.", "The cut breaks 6.0 Mo–O (2.12 Å) and 6.0 Ta–O (2.01 Å) bonds per nm², for the two new faces together.", "The slab's atoms weren't shaken in DFT, so any distortion that orders the orbitals at the face may have been missed. In our tests with a U on six faces whose ions have a choice of orbitals, shaking lowered two surface energies, by 12 and 23%.", "The slab is bare and stoichiometric. A learned potential (PET-OMat) chose its cut and starting positions, from which r²SCAN relaxed it, with its middle held. A reconstruction may have been missed.", "The values leave out spin–orbit coupling.", "The remaining notes are on the crystal's structure and ground state.", "r²SCAN can choose the wrong magnetic order, or give one to a crystal that really has none."], "caution": "Some of these results are doubtful; see the notes after them.", "values": {"surface_energy_J_per_m2": 1.11, "ionisation_energy_eV": 4.56, "electron_affinity_eV": 4.09, "ionisation_energy_hse06_eV": 5.05, "electron_affinity_hse06_eV": 3.87, "gap_at_face_eV": 0.47, "tensile_surface_stress_averaged_over_directions_N_per_m": -0.4, "outer_atoms_move_out_from_slab_middle_A": {"O": -0.05}, "moment_within_spheres_of_topmost_atoms_μB": {"Mo": 2.0}, "their_moment_within_spheres_in_the_crystal_μB": {"Mo": 1.6}}, "structure": {"cell": {"a": 10.368, "b": 8.918, "c": 5.198, "beta": 118.56}, "sites": [["Ta", "4g", 0, 0.1481, 0], ["Ta", "4h", 0, 0.33, 0.5], ["Mo", "4i", 0.2587, 0, 0.7595], ["O", "4i", 0.1298, 0, 0.3124], ["O", "4i", 0.3835, 0, 0.2398], ["O", "8j", 0.1155, 0.3266, 0.2903], ["O", "8j", 0.1197, 0.1724, 0.792]], "relaxed_in": "r²SCAN", "starting_structure": "a calculated one from the Alexandria database", "slab": {"atoms": 108, "thickness_A": 19.1, "surface_cell": {"a": 6.84, "b": 10.16, "gamma": 72.4}}}, "ground_state": {"method": "r²SCAN", "program": "dft", "energy_above_hull_meV_per_atom": 180, "magnetic_order": "antiferromagnetic"}, "notes_on_the_results": {"notes": ["In r²SCAN+U (U = 2.7 eV on Mo) the crystal has a gap of 0.25 eV. Here it's relaxed and cut without the U, which our slabs keep only for closed shells, or for magnets with a clear gap. The slab's d or f electrons may still have settled in other orbitals than the crystal's, which isn't checked directly.", "Another cut of this face gives 1.04 J/m².", "The remaining notes are on the crystal's structure and ground state.", "The crystal's relaxation began in space group P-31m with 9 atoms in the primitive cell, and didn't keep that symmetry.", "Another structure of this formula, one built by analogy with a form of CrTa₂O₆, in space group P4_2/mnm, lies 93 meV per atom below the crystal.", "The pattern of the opposed spins is in doubt, since the order that was lowest in rougher runs seems to lack a change of structure by which the ground state gained.", "Without a U, the gap in r²SCAN of a compound with moments on an open d shell can be several times too narrow."]}, "run_times": {"this_property": ["The learned potential PET-OMat, first guess at the structure, which DFT may not use (36 atoms): 13 s on 4 vCPUs (AMD EPYC).", "The learned potential PET-OMat, screening and relaxations of candidate slabs, 5 runs: from 9 s (at most 96 atoms) to 16 min (at most 200 atoms, 11 faces) on 16 vCPUs (AMD EPYC), summing to 30 min.", "r²SCAN relaxation in a fixed cell, 12 runs (spin-polarised, cell with vacuum): from 2.5 min (108 atoms, 9 k-points, 9 steps) to 30 min (216 atoms, 6 k-points, 23 steps) on 16 vCPUs (AMD EPYC), summing to 95 min.", "r²SCAN single point, 19 runs (spin-polarised): from 27 s (36 atoms, 72 k-points) to 16 min (216 atoms, 6 k-points, cell with vacuum) on 16 vCPUs, summing to 53 min.", "r²SCAN single point with band energies, 8 runs (spin-polarised): from 11 s (36 atoms, 18 k-points, bands at 1 k-point) to 13 min (216 atoms, 6 k-points, bands at 14 k-points, cell with vacuum) on 16 vCPUs, summing to 51 min.", "HSE06 single point with band energies (36 atoms, 18 k-points, bands at 3 k-points, spin-polarised): 81 s on 16 vCPUs (AMD EPYC).", "HSE06 single point, 4 runs (spin-polarised, cell with vacuum): from 5.9 min (72 atoms, 6 k-points) to 12 min (108 atoms, 4 k-points) on 16 vCPUs (AMD EPYC), summing to 36 min.", "Together these used 71 vCPU-hours.", "These runs were for 6 cuts of its faces together."]}}